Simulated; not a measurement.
{"formula": "Ag7PS6", "space_group": "P2_13", "property": "point defect", "of": {"defect": "interstitial S"}, "method": {"name": "r²SCAN supercell at one k-point, searched from several starting structures in PBEsol, corrected for its size, and set against HSE06's band edges", "program": "VASP 6.6.1, with our DFT code for the band edges and the permittivity, and pydefect 0.10.1 for the correction"}, "notes": ["The remaining notes are on the crystal's structure and ground state.", "r²SCAN puts Cu's and Ag's filled d levels too high, so such a compound's gap is typically 0.6 to 1.1 eV too narrow, and can close."], "caution": "Some of these results are doubtful; see the notes after them.", "structure": {"cell": {"a": 10.433}, "sites": [["Ag", "4a", 0.0983, 0.0983, 0.0983], ["Ag", "12b", 0.016, 0.3499, 0.3226], ["Ag", "12b", 0.0265, 0.762, 0.7608], ["P", "4a", 0.4982, 0.4982, 0.4982], ["S", "4a", 0.2317, 0.2317, 0.2317], ["S", "4a", 0.6132, 0.6132, 0.6132], ["S", "4a", 0.9655, 0.9655, 0.9655], ["S", "12b", 0.1065, 0.6219, 0.1153]], "relaxed_in": "r²SCAN", "starting_structure": "a calculated one from the Materials Project"}, "values": {"host_band_gap_eV": 1.97, "stable_charges": [1, 0, -2], "further_charges_may_be_stable": true, "transition_levels": [{"charges": "+1/0", "above_valence_band_eV": 0.83, "below_conduction_band_eV": 1.14}, {"charges": "0/-2", "above_valence_band_eV": 1.91, "below_conduction_band_eV": 0.05}], "formation_energy_with_fermi_level_at_valence_band_top_eV": {"+1": 0.22, "0": 1.05, "-2": 4.88}, "formation_energy_with_fermi_level_in_mid_gap_eV": 1.05, "growth_for_these_energies": {"favours_the_defect": "most", "chemical_potentials_from_elements_at_0_K_eV": {"S": 0.0}, "in_equilibrium_with": ["elemental S"]}, "opposite_growth": {"chemical_potentials_from_elements_at_0_K_eV": {"S": -0.46}, "in_equilibrium_with": ["elemental Ag", "solid Ag₃PS₄ from the Materials Project"], "adds_to_formation_energy_eV": 0.46}, "unpaired_electrons": {"+1": 1, "0": 0, "-2": 0}, "capture_of_a_carrier": {"charge_before": 1, "captures": "electron", "zero_phonon_line_eV": 1.14, "relaxation_energy_eV": 0.43, "mean_phonon_energy_meV": 15, "huang_rhys_factor": null, "classical_barrier_to_nonradiative_capture_eV": 0.29, "emission_peak_if_radiative_eV": 0.7, "emission_width_at_300_K_eV": 0.36}}, "ground_state": {"method": "r²SCAN", "program": "our DFT code", "energy_above_hull_meV_per_atom": 0, "magnetic_order": "none"}, "notes_on_the_results": {"notes": ["Charges from +4 to −2 were calculated, in a supercell of 56 atoms whose images lie 10.4 Å apart. There, at one mean-value k-point, away from Γ, VASP relaxed 24 defect structures with PBEsol, and then, with r²SCAN, the best at each charge that the defect held. A relaxation stops, often at its first step in the second functional, once it is predicted to gain under 4 meV more in the first or 8 meV in the second, and that gain is counted. One that runs out of steps may have up to 50 meV left. The size correction (after Kumagai and Oba) uses a static permittivity of 15.8.", "Aligned by the mean electrostatic potential, HSE06's valence-band top lies 0.50 eV below r²SCAN's, and its conduction-band bottom 0.15 eV above r²SCAN's, whose gap is 1.32 eV with the supercell's settings. Unless it is said below, a deep level stays put while those edges move, so its depth changes by that edge's shift.", "The level (0/−2) is where those two charges cross, but the charge −1 may be stable between them, since the search for a trapped hole found only one that has at most a quarter of its orbital on any one atom, and whose depth this method can't give. The charge of 0 may not be stable at all, since the state at a charge of −1 may lie lower. It isn't clear whether one of its orbitals shifts with a band edge from r²SCAN to HSE06, which leaves its level (+2/+1) unsettled.", "At a charge of −2, it has 1 P at 2.22 Å and 3 Ag at 2.43 to 2.49 Å, and one Ag atom has moved 0.8 Å off its site. At a charge of 0, it has 1 S at 2.06 Å and 1 Ag at 2.35 Å, and one S atom has moved 1.0 Å away from it. At a charge of +1, with one unpaired electron and 51% of the atoms' spin on two S and one Ag, it has 1 S at 2.07 Å and 1 Ag at 2.44 Å, and one Ag atom has moved 1.2 Å away from it. At a charge of +2, with two unpaired electrons and 37% of the atoms' spin on two S, it has 1 S at 2.03 Å and 1 Ag at 2.47 Å, and one Ag atom has moved 1.1 Å away from it.", "At a charge of +1 the defect can capture an electron from the conduction-band bottom, which frees 1.14 eV. The atoms then move, by 18.6 amu^½ Å in mass-weighted distance, and give 0.43 eV to phonons, so the emission peaks at 0.70 eV. Of that relaxation, 0.12 eV is the correction for the cell's size, mostly for the ions' polarisation beyond it. The motion and its forces are only those within the cell. By the forces that set off that motion, the phonons' mean energy is 15 meV, and so the Huang–Rhys factor is 28. That makes the band 0.19 eV wide at half its height in the cold, and 0.36 eV at 300 K. The two states' parabolas cross 0.29 eV up, which is the classical barrier to capture without light. Any error in HSE06's gap passes into these energies. Stiff modes rule the phonons' mean energy, and far softer ones the atoms' motion, so that Huang–Rhys factor can't be trusted. In our tests in GaN, this method's emission peaks were 0.15 to 0.9 eV too low.", "At a charge of +4 at least one starting structure didn't settle, or rearranged the whole cell, and is left out.", "These further numbers aren't settled. A state at a charge of −1 isn't counted, since a carrier might trap itself more deeply. If it is counted, then by r²SCAN's own states, at +4, +3, +2, +1, 0, −1 and −2, the metastable (−1/−2) lies 0.61 eV below the conduction-band bottom. At a charge of −1 the search for a trapped hole found one that is bound by 1.17 eV, but only 14% of it lies on its leading atom. The distortion that traps the hole costs 0.17 eV, so that its light would peak at 0.62 eV.", "The energy at a charge of +2 turns on whether one of its orbitals shifts with a band edge from r²SCAN to HSE06, so neither that nor its levels are settled. Whether a charge more positive than +1 is stable isn't known, since that turns on an energy that this method can't give.", "These numbers aren't settled, and are only for information. With the Fermi level at the valence-band top, the formation energy came out at 1.24 eV at a charge of +4, 0.87 eV at +3 and −0.31 eV at +2. Counted from the valence-band top, the runs put the level (+2/+1) at 0.53 eV.", "The level (0/−2) lies inside r²SCAN's own conduction band, and would leave the gap if it moved with that edge to HSE06's. The level (0/−2) lies so near the conduction-band bottom that the charge −2 may not be stable. Each charge's spin was chosen at a k-point that splits degenerate levels, and in PBEsol unless another came close there, so a higher one may be the true one. Only its likeliest places were calculated, so a lower one may have been missed. Only the nearest neighbours are listed, so longer bonds may be left out."], "on_the_method": {"known_error": "This sort of defect wasn't checked systematically, but donors' levels deeper than 0.1 eV were 0.4 eV from measured ones on average, and anion vacancies' 0.6 eV; formation energies were 0.5 eV off for Schottky and Frenkel pairs, nearly all in halides, and a like calculation of neutral oxygen vacancies was 0.8 eV off."}}, "run_times": {"this_property": ["Our DFT code, r²SCAN single point (56 atoms, 3×3×3 k-mesh): 22 s on 16 vCPUs (AMD EPYC).", "Our DFT code, HSE06 single point with band energies (56 atoms, 4 k-points, bands at 2 k-points): 5.5 min on 32 vCPUs (AMD EPYC).", "Our DFT code, r²SCAN single point with band energies (56 atoms, 3×3×3 k-mesh, bands at 4 k-points): 27 s on 16 vCPUs (AMD EPYC).", "Our DFT code, r²SCAN DFPT Γ-point phonons, permittivity and Born charges with their ground state (56 atoms, 3×3×3 k-mesh, further k-points of its own for the field's response): 13 min on 16 vCPUs (AMD EPYC).", "Our DFT code, r²SCAN DFPT Γ-point phonons with their ground state (56 atoms, 5×5×5 k-mesh): 32 min on 16 vCPUs (AMD EPYC).", "pydefect, finite-size charge corrections, 33 runs: 2 to 5 s each on 4 vCPUs, summing to 92 s.", "Its runs, timed or not, include those on the perfect crystal, and any on an element, but not those behind its hull of competing phases."]}}